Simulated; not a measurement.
{"formula": "BaTa2O3(PO4)2", "space_group": "R-3m", "property": "effective masses", "method": {"name": "r²SCAN without spin–orbit coupling or phonons, as the bare bands' conductivity masses, averaged over each edge's carriers at 300 K", "program": "The DFT code and BoltzTraP2 26.3.1", "known_error": "In our tests against HSE06 with spin–orbit coupling, r²SCAN's mean masses were 8% off for the electrons of 12 semiconductors and 13% off for the holes of nine, which were mostly too light."}, "notes": ["A carrier's mass is the harmonic mean over directions.", "The distance to the next band is the least at one k-point, among the states within 0.1 eV of the edge.", "Spin–orbit coupling on its heavy atoms can change the masses markedly.", "The remaining notes are on the crystal's structure and ground state.", "In a wide-gap oxide of Ti, V, Nb, Ta, Mo or W, the gap in r²SCAN is typically 0 to 15% below the measured edge of absorption, by our tests."], "values": {"electron_mass_mₑ": 0.98, "electron_masses_by_direction_mₑ": {"in the ab plane": 0.67, "along c": 11}, "electron_density_of_states_mass_mₑ": 1.2, "effective_density_of_conduction_states_at_300_K_per_cm3": 3.5e+19, "conduction_bottom_at": "Γ", "distance_to_the_next_conduction_band_eV": 0.18, "hole_mass_mₑ": 2.1, "hole_masses_by_direction_mₑ": {"in the ab plane": 2.0, "along c": 2.2}, "hole_density_of_states_mass_mₑ": 7.3, "effective_density_of_valence_states_at_300_K_per_cm3": 4.9e+20, "valence_top_at": "Γ", "distance_to_the_next_valence_band_eV": 0.0}, "structure": {"cell": {"a": 5.29, "c": 29.153}, "sites": [["Ba", "3a", 0, 0, 0], ["Ta", "6c", 0, 0, 0.1292], ["P", "6c", 0, 0, 0.3997], ["O", "6c", 0, 0, 0.3481], ["O", "9d", 0.5, 0, 0.5], ["O", "18h", 0.1588, 0.8412, 0.5819]], "relaxed_in": "r²SCAN", "starting_structure": "a calculated one, made by putting other elements into a structure from the Materials Project or the Crystallography Open Database and relaxing it with the learned potential PET-OMat"}, "ground_state": {"method": "r²SCAN", "program": "dft", "energy_above_hull_meV_per_atom": 0, "magnetic_order": "none"}, "notes_on_the_results": {"notes": ["Two bands meet at the valence top."]}, "run_times": {"this_property": ["r²SCAN single point with band energies (16 atoms, 49 k-points, bands at 35 k-points): 14 s on 4 vCPUs (AMD EPYC).", "r²SCAN single point with band energies, 4 runs (16 atoms, 49 k-points): from 16 s (bands at 206 k-points) to 21 s (bands at 259 k-points) on 16 vCPUs (AMD EPYC), summing to 73 s.", "BoltzTraP2, band interpolation and Boltzmann transport (16 atoms, 9 bands, 468 irreducible k-points): 6 s on 4 vCPUs (Intel Xeon).", "Together these used 21 vCPU-minutes."]}}